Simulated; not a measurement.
{"formula": "Sr2Pt3InAl4", "space_group": "P-4m2", "property": "relaxed structure and formation energy", "method": {"name": "r²SCAN", "program": "our DFT code", "known_error": "On alloys and other crystals with few anions or none in our tests, it missed measured formation enthalpies by 0.05 eV per atom and volumes by 1.5% on average. Its competing phases and elements may have used any of our builds. Put on one zero, their energies agreed within 0.13 meV per atom in nine of ten, but about one magnetic run in fifty ended in another state."}, "notes": ["A learned potential took the relaxation's first steps, and DFT finished it. No distortion of lower symmetry was looked for, except any that an order of spins or orbitals brings, so the crystal may be unstable against one.", "The values with spin–orbit coupling rest on a further run, with no atom moved. All the others leave it out. In our tests on six compounds, our DFT code and VASP differed by 0.01 eV per atom on average in the coupling's effect on the formation energy.", "The hull is built from a list of measured and predicted phases of these elements, in the same method. Most of those were relaxed by a learned potential and then loosely by DFT, which in a few left the potential's cell as it was.", "In our tests the cohesive energies of 22 transition metals missed by 0.4 eV per atom on average, and a compound carries its elements' errors in proportion.", "The states at the Fermi level are averaged over about 0.1 eV.", "A label such as Pt1 counts that element's sites, in the structure's order.", "The formation energy is relative to fcc Sr (ferromagnetic in r²SCAN, unlike the real metal; the moments lower that metal by about 8 meV per Sr atom), fcc Pt, tetragonal In and fcc Al.", "Our list of phases has no other structure of this formula, so none was compared."], "values": {"formation_energy_eV_per_atom": -0.872, "energy_above_hull_meV_per_atom": 93, "cohesive_energy_eV_per_atom": 4.61, "band_gap_eV": 0.0, "states_at_fermi_level_per_eV_per_atom": 0.52, "unenhanced_sommerfeld_coefficient_mJ_per_K2_per_mol_of_atoms": 1.22, "density_g_per_cm3": 7.91, "volume_Å3_per_atom": 20.65, "magnetic_order": "none", "formation_energy_with_spin_orbit_eV_per_atom": -0.857, "band_gap_with_spin_orbit_eV": 0.0, "states_at_fermi_level_with_spin_orbit_per_eV_per_atom": 0.48, "dimensions_of_bonding": 3, "is_polar": false, "nearest_neighbours_Å": {"Pt–Al": 2.53, "In–Al": 2.68, "Sr–Al": 3.32}, "neighbours": {"Sr": "8 Al (4 at 3.32 and 4 at 3.43 Å), 6 Pt (4 at 3.36 and 2 at 3.52 Å) and 2 In at 3.52 Å", "Pt1": "4 Al at 2.68 Å, 4 In at 3.09 Å and 4 Sr at 3.52 Å [distorted cuboctahedron]", "Pt2": "5 Al (1 at 2.53 and 4 at 2.55 Å) and 4 Sr at 3.36 Å", "In": "4 Al at 2.68 Å, 4 Pt at 3.09 Å and 4 Sr at 3.52 Å [distorted cuboctahedron]", "Al1 and Al2": "4 Pt at 2.55 Å, 4 Al at 3.09 Å and 4 Sr at 3.43 Å", "Al3": "3 Pt (1 at 2.53 and 2 at 2.68 Å), 2 In at 2.68 Å and 4 Sr at 3.32 Å"}, "lowest_mixture_of_other_formulas": [{"formula": "Sr4Pt9Al13", "space_group": "P-6m2", "share_of_atoms": 0.65, "formation_energy_eV_per_atom": -1.025, "structure_is_by_analogy": true}, {"formula": "SrPt2Al2", "space_group": "I4/mmm", "share_of_atoms": 0.188, "formation_energy_eV_per_atom": -1.071, "structure_is_from": "OQMD"}, {"formula": "SrIn2", "space_group": "P6_3/mmc", "share_of_atoms": 0.113, "formation_energy_eV_per_atom": -0.621, "structure_is_from": "the Materials Project"}, {"formula": "SrIn", "space_group": "Fdd2", "share_of_atoms": 0.05, "formation_energy_eV_per_atom": -0.564, "structure_is_from": "the Materials Project"}], "energy_above_that_mixture_meV_per_atom": 93}, "structure": {"cell": {"a": 4.37, "c": 10.815}, "sites": [["Sr", "2g", 0, 0.5, 0.2554], ["Pt", "1a", 0, 0, 0], ["Pt", "2g", 0, 0.5, 0.6215], ["In", "1b", 0.5, 0.5, 0], ["Al", "1c", 0.5, 0.5, 0.5], ["Al", "1d", 0, 0, 0.5], ["Al", "2g", 0, 0.5, 0.8558]], "relaxed_in": "r²SCAN", "before_relaxation": {"source": "a calculated one from the Alexandria database", "space_group": "P-4m2", "cell": {"a": 4.373, "c": 10.969}, "sites": [["Sr", "2g", 0, 0.5, 0.2561], ["Pt", "1a", 0, 0, 0], ["Pt", "2g", 0, 0.5, 0.6224], ["In", "1b", 0.5, 0.5, 0], ["Al", "1c", 0.5, 0.5, 0.5], ["Al", "1d", 0, 0, 0.5], ["Al", "2g", 0, 0.5, 0.8551]]}}, "notes_on_the_results": {"notes": ["No lower state came from starting with parallel or opposed spins."]}, "run_times": {"relaxation_and_ground_state": ["The learned potential PET-MAD, first guess at the structure, which DFT may not use (10 atoms): 13 s on 4 vCPUs (AMD EPYC).", "Our DFT code, r²SCAN single point, 10 runs: from 6 s (10 atoms, 144 k-points, light settings) to 49 s (20 atoms, 72 k-points, spin-polarised, light settings) on 4 vCPUs, summing to 4.0 min.", "Our DFT code, r²SCAN single point (20 atoms, 72 k-points, spin-polarised, light settings): 36 s on 16 vCPUs (Intel Xeon).", "Our DFT code, r²SCAN relaxation, 2 runs (10 atoms): 7 s (196 k-points, 6 steps) and 22 s (432 k-points, 4 steps) on 16 vCPUs.", "Our DFT code, r²SCAN single point with band energies (10 atoms, 256 k-points, bands at 121 k-points): 14 s on 16 vCPUs (Intel Xeon).", "Our DFT code, r²SCAN single point with density of states (10 atoms, 147 k-points, 1,176-point k-mesh for the density of states): 8 s on 16 vCPUs (Intel Xeon).", "Our DFT code, r²SCAN+SOC single point with density of states (10 atoms, 147 k-points, 1,176-point k-mesh for the density of states): 51 s on 16 vCPUs (Intel Xeon).", "Together these used 54 vCPU-minutes."]}}